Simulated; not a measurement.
{"formula": "PrZn2Al2", "space_group": "I4/mmm", "property": "phonon-limited electrical resistivity", "method": {"name": "Harmonic phonons and their coupling to the electrons by linear response in r²SCAN, without spin–orbit coupling, and then the Boltzmann equation, whose result our own script scales to the converged plasma energy", "program": "our DFT code", "known_error": "In our tests it gave 0.35 to 1.6 times the measured resistivities of 37 compounds, and typically 0.85 times, but no crystal in those tests has 4f moments."}, "notes": ["The mesh of phonons stands for a supercell 12 Å wide. The electrons' smearing of 0.4 eV, with which the phonons were calculated, can hide a weak charge-density wave. For the sums over the Fermi surface, the phonons and their coupling were interpolated onto a much denser mesh.", "The resistivity that is given without an axis is the inverse of the conductivity's mean over directions, the mean free path is a mean too, and the plasma energy a root mean square.", "The 4f moments of Pr, which would scatter the carriers too, are left out.", "In our tests on 20 superconductors, λ in r²SCAN was typically 1.5 times the value inferred from experiment.", "The remaining notes are on the crystal's structure and ground state.", "Pr is calculated as trivalent, with its 4f electrons held in the core, so their moment and levels are left out. Its PAW file is pslibrary's, regenerated with an added f projector that was set by agreement with VASP."], "caution": "Some of these results are doubtful; see the notes after them.", "structure": {"cell": {"a": 4.201, "c": 10.891}, "sites": [["Pr", "2a", 0, 0, 0], ["Zn", "4e", 0, 0, 0.3878], ["Al", "4d", 0, 0.5, 0.25]], "relaxed_in": "r²SCAN", "starting_structure": "a measured one from the Crystallography Open Database"}, "values": {"resistivity_300K_microohm_cm": 13, "resistivity_by_axis_300K_microohm_cm": {"a": 11, "c": 22}, "resistivity_rise_300K_percent_per_K": 0.37, "resistivity_77K_microohm_cm": 2.0, "resistivity_of_8nm_wire_along_best_of_three_axes_300K_microohm_cm": 33, "current_weighted_mean_free_path_300K_nm": 15, "drude_lifetime_300K_fs": 16, "electronic_thermal_conductivity_by_wiedemann_franz_300K_W_per_m_K": 57, "plasma_energy_eV": 4.9, "plasma_energy_by_axis_eV": {"a": 5.3, "c": 3.8}, "root_mean_square_fermi_speed_1e6_m_per_s": 0.79, "states_of_both_spins_at_fermi_level_per_eV_per_atom": 0.28, "electron_phonon_coupling_lambda": 0.27, "transport_electron_phonon_coupling": 0.28, "phonon_energy_below_which_half_of_the_transport_coupling_lies_meV": 15, "phonon_energy_below_which_half_of_the_resistivity_at_77K_lies_meV": 13}, "ground_state": {"method": "r²SCAN", "program": "our DFT code", "energy_above_hull_meV_per_atom": 0, "magnetic_order_without_4f_moments": "none"}, "notes_on_the_results": {"notes": ["In μΩ cm, the resistivity is 1207 times the transport coupling, λ_tr, over the square of the plasma energy in eV, times 0.95 for how fully 300 K excites the phonons, and times 0.97 for the rest: the current favours the states that scatter least, and the bands change within kT of the Fermi level. The rise with temperature and the value at 77 K are by Ziman's formula, which at 77 K lay 10 to 80% above the full Boltzmann equation in our tests.", "The wire is a square one along a, the best of three directions at right angles, whose walls scatter every electron diffusely. Wires in other directions may differ: in our two tests on cubic metals, they gave up to 7% more in NiAl, and about twice as much in ReO₃.", "The mean free path isn't scaled to the converged plasma energy, and its convergence with the mesh for the Fermi surface wasn't checked. With an eighth of the points on the mesh for the Fermi surface, the resistivity comes out within 1%, and the wire's differs by under 1%. The full mesh's density of states is within 3% of the converged one. The phonons' own mesh wasn't refined. At q = (0.5, 0, 0.5) in the reciprocal axes of the cell that is given, where a distortion would double the primitive cell, the phonons are merely interpolated, so an instability there could be missed."]}, "run_times": {"this_property": ["Our DFT code, r²SCAN single point, 2 runs (5 atoms): 4 s (128 k-points) and 6 s (864 k-points) on 4 vCPUs (AMD EPYC).", "Our DFT code, r²SCAN relaxation (5 atoms, 400 k-points, 2 steps): 5 s on 4 vCPUs (AMD EPYC).", "Our DFT code, r²SCAN DFPT electron–phonon coupling with its ground state, Boltzmann resistivity and Eliashberg equations (5 atoms, 432 k-points, 16-point q-mesh, 8,192-point fine k- and q-mesh): 35 min on 16 vCPUs (AMD EPYC).", "Together these used 9.5 vCPU-hours."]}}